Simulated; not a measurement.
{"formula": "Sr3LaV2O8", "space_group": "Amm2", "property": "electric field gradients and quadrupole couplings", "method": {"name": "r²SCAN+U (U = 1 eV on V)", "program": "dft", "known_error": "In our tests on 74 crystals, none a known magnet or with a U, 83 quadrupole couplings lay typically 10% from the measured ones, but small ones can be far off, and in four salts with nearly degenerate d orbitals Fe's Mössbauer splittings were mostly 1.6 to 3 times too large."}, "notes": ["The gradients are for atoms at rest. Vzz is the tensor's principal value of largest size. A coupling is the size of eQVzz/h, for the isotope's tabulated quadrupole moment Q (Stone, IAEA, INDC(NDS)-0833, 2021). A site's number counts its element's sites in the structure's order.", "The gradients are those of the magnetic state, whose order, uneven filling of the orbitals or slight distortion can give a site a gradient or an asymmetry that the structure's symmetry forbids. Where it makes a site's atoms differ, the largest is given. An NQR line leaves out the hyperfine field of that order, which would split it.", "The remaining notes are on the crystal's structure and ground state.", "In our tests on oxides, the gap in r²SCAN with a U missed measured ones by 0.5 eV on average, and was about as often too wide as too narrow.", "r²SCAN+U can choose the wrong magnetic order, or give one to a crystal that really has none."], "caution": "Some of these results are doubtful; see the notes after them.", "structure": {"cell": {"a": 5.45, "b": 5.446, "c": 12.6}, "sites": [["Sr", "2a", 0, 0, 0.0011], ["Sr", "2a", 0, 0, 0.288], ["Sr", "2b", 0.5, 0, 0.5], ["La", "2b", 0.5, 0, 0.7873], ["V", "2a", 0, 0, 0.6396], ["V", "2b", 0.5, 0, 0.1441], ["O", "2a", 0, 0, 0.4891], ["O", "2a", 0, 0, 0.8035], ["O", "2b", 0.5, 0, 0.3083], ["O", "2b", 0.5, 0, 0.9719], ["O", "8f", 0.2516, 0.2475, 0.6458]], "relaxed_in": "r²SCAN+U (U = 1 eV on V)", "starting_structure": "a guess, made by putting other elements into another crystal's structure, and relaxing or resizing it with learned potentials"}, "values": {"sites": {"Sr1": {"Vzz_1e21_V_per_m2": -3.62, "asymmetry": 0.16, "isotope": "87Sr", "quadrupole_coupling_size_MHz": 26.7, "highest_NQR_line_MHz": 4.44}, "Sr2": {"Vzz_1e21_V_per_m2": -2.01, "asymmetry": 0.15, "isotope": "87Sr", "quadrupole_coupling_size_MHz": 14.8, "highest_NQR_line_MHz": 2.46}, "Sr3": {"Vzz_1e21_V_per_m2": -5.66, "asymmetry": 0.13, "isotope": "87Sr", "quadrupole_coupling_size_MHz": 41.7, "highest_NQR_line_MHz": 6.94}, "La": {"Vzz_1e21_V_per_m2": -14.0, "asymmetry": 0.04, "isotope": "139La", "quadrupole_coupling_size_MHz": 69.7, "highest_NQR_line_MHz": 14.9}, "V1": {"Vzz_1e21_V_per_m2": 9.35, "asymmetry": 0.04, "Vzz_axis": "along c (towards a neighbouring O)", "isotope": "51V", "quadrupole_coupling_size_MHz": 11.8, "highest_NQR_line_MHz": 2.52}, "V2": {"Vzz_1e21_V_per_m2": -3.38, "asymmetry": 0.03, "Vzz_axis": "along c (towards a neighbouring O)", "isotope": "51V", "quadrupole_coupling_size_MHz": 4.25, "highest_NQR_line_MHz": 0.91}, "O1": {"Vzz_1e21_V_per_m2": 1.48, "asymmetry": 0.33, "isotope": "17O", "quadrupole_coupling_size_MHz": 0.917, "highest_NQR_line_MHz": 0.269}, "O2": {"Vzz_1e21_V_per_m2": -1.21, "asymmetry": 0.65, "isotope": "17O", "quadrupole_coupling_size_MHz": 0.751, "highest_NQR_line_MHz": 0.21}, "O3": {"Vzz_1e21_V_per_m2": -0.91, "asymmetry": 0.45, "isotope": "17O", "quadrupole_coupling_size_MHz": 0.566, "highest_NQR_line_MHz": 0.164}, "O4": {"Vzz_1e21_V_per_m2": 0.52, "asymmetry": 0.71, "isotope": "17O", "quadrupole_coupling_size_MHz": 0.32, "highest_NQR_line_MHz": 0.089}, "O5": {"Vzz_1e21_V_per_m2": 2.57, "asymmetry": 0.8, "isotope": "17O", "quadrupole_coupling_size_MHz": 1.59, "highest_NQR_line_MHz": 0.434}}}, "ground_state": {"method": "r²SCAN+U", "program": "dft", "energy_above_hull_meV_per_atom": 0, "magnetic_order": "antiferromagnetic", "kind_of_order_is_decided_in_this_method": false}, "notes_on_the_results": {"notes": ["By Löwdin's projections, V1's d orbitals hold 3.23 electrons, and dxy + dx²−y² − (dxz + dyz)/2 − dz² is +0.51, with z along the axis of Vzz; V2's d orbitals hold 3.31 electrons, and dxy + dx²−y² − (dxz + dyz)/2 − dz² is −0.56, with z along the axis of Vzz. These counts move charge from anions to cations, so they compare only between sites with like neighbours, and to about 0.03 electron. A positive imbalance makes Vzz more positive, but uneven p orbitals, which aren't counted, often outweigh it.", "Where the asymmetry is near 1, Vzz's sign and axis say little.", "The remaining notes are on the crystal's structure and ground state.", "The magnetic order is undecided, since the lowest states are too close to rank with confidence.", "The gap depends on the order: in r²SCAN+U and on the same k-points, another state, with a net moment of 3.0 μB per formula unit, has a gap that is 0.17 eV narrower.", "The electrons with a U may settle in several states, and this is the lowest that a search found in this cell."]}, "run_times": {"this_property": ["r²SCAN+U single point with electric field gradients (28 atoms, 120 k-points, spin-polarised): 68 s on 16 vCPUs (AMD EPYC).", "r²SCAN+U single point (28 atoms, 120 k-points, spin-polarised): 1.7 min on 16 vCPUs (AMD EPYC).", "Together these used 46 vCPU-minutes."]}}